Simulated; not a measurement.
{"formula": "MgZn7Se8", "space_group": "F-43m", "property": "a dopant's or impurity's charge states, levels and formation energy", "of": {"defect": "Gd on Zn's site", "site": ["Zn", "4b", 0.5, 0.5, 0.5]}, "series": ["Guests on Zn's site in MgZn7Se8 (F-43m)", "Gd on Zn's site in different crystals"], "results": {"r²SCAN": {"method": {"name": "r²SCAN supercell at one k-point, searched from several starting structures in PBEsol, corrected for its size, and set against HSE06's band edges, with the energies of the states that are stable or nearly so from a larger supercell of 128 atoms, with the 4f electrons of Gd held in the core, as many as Gd³⁺ has", "program": "VASP 6.6.1 for the supercells and the alignment of the band edges, and our DFT code for the host's permittivities, gap in HSE06 and competing phases, with our own scripts for the search, the relaxations and the size correction", "known_error": "As it's run here, 16 levels of single donors were 0.12 eV from measured ones on average, or 39% of their mean depth. It gave no value for 4 more, which may be the harder ones. The tests of the method as it's run here weren't blind: the calculation, and our rules for which values count, were refined after results on those cases had been seen, though nothing was fitted to them. With earlier builds and no larger supercell, a blind test missed our pass mark on 20 donors, whose depths were 0.15 eV from measured ones on average (75% of the mean depth). Any level at which the 4f shell of Gd gains or loses an electron is missing, and so is any charge that needs one. Formation energies were checked only for 8 interstitial 3d metals in Si, and were 0.43 eV (16%) from measured ones on average, and mostly too low.", "formation_energies": "They are VASP's, all raised by 0.07 eV, which is our DFT code's difference from it on single points at a charge of +1, each with its own elements. That is because VASP's PAW files here are lighter."}, "values": {"host_band_gap_in_HSE06_eV": 2.5, "stable_charges": [1, 0], "transition_levels": [{"charges": "+1/0", "rests_on": "a hydrogen-like model with r²SCAN's band mass", "above_valence_band_eV": 2.47, "below_conduction_band_eV": 0.02, "kind": "shallow donor"}], "formation_energy_with_fermi_level_at_valence_band_top_eV": {"+1": -3.21, "0": -0.74, "-1": 2.39}, "formation_energy_with_fermi_level_in_mid_gap_eV": -1.96, "growth_for_these_energies": {"chemical_potentials_from_elements_at_0_K_eV": {"Gd": 0.0, "Zn": 0.0}}}, "bader_charges": {"method": "Bader's partition of r²SCAN's density in our DFT code, on VASP's structures and spins, in units of e. They are usually much smaller than formal charges.", "by_the_cell's_charge": {"+1": {"guest": 1.85, "atom_that_it_replaces": 0.84, "nearest_neighbours": [{"element": "Se", "count": 4, "mean_charge": -0.98, "in_the_perfect_crystal": -0.84}]}}}, "second_code": {"method": "Our DFT code repeated the stable states in r²SCAN as single points on VASP's structures and spins, with its own PAW files and its own energies of the elements. It then searched each for a lower electronic state, with the spin free and the atoms held. The structures, the band edges, any change in a larger supercell and any hydrogen-like estimate are taken from the first calculation, so those aren't checked.", "formation_energy_from_the_elements_in_mid_gap": {"VASP_eV": -2.04, "dft_eV": -1.97, "difference_as_percent": 3.6}, "search_by_charge": {"+1": "It found no state more than 0.05 eV lower."}}}, "HSE06": {"method": {"name": "HSE06 supercell at one k-point, with the atoms relaxed from where r²SCAN left them after a search in PBEsol, and corrected for its size, with r²SCAN's changes of energy in a larger supercell of 128 atoms, with the 4f electrons of Gd held in the core, as many as Gd³⁺ has", "program": "Our DFT code, after the semilocal runs in VASP 6.6.1, with our own scripts for the search, the relaxations and the size correction", "known_error": "As it's run here, 19 levels of single donors were 0.10 eV from measured ones on average, or 32% of their mean depth. It gave no value for 1 more, which may be the harder ones. The tests of the method as it's run here weren't blind: the calculation, and our rules for which values count, were refined after results on those cases had been seen, though nothing was fitted to them. With an earlier build of VASP, no larger supercell and the atoms held, a blind test missed our pass mark on 20 donors, whose depths were 0.13 eV from measured ones on average (59% of the mean depth). Any level at which the 4f shell of Gd gains or loses an electron is missing, and so is any charge that needs one."}, "values": {"host_band_gap_eV": 2.5, "stable_charges": [1, 0], "transition_levels": [{"charges": "+1/0", "rests_on": "a hydrogen-like model with r²SCAN's band mass", "above_valence_band_eV": 2.47, "below_conduction_band_eV": 0.02, "kind": "shallow donor"}]}}, "DD-RSH-CAM": {"method": {"name": "DD-RSH-CAM supercell at one k-point, with the atoms relaxed from where r²SCAN left them after a search in PBEsol, and corrected for its size, with r²SCAN's changes of energy in a larger supercell of 128 atoms, with the 4f electrons of Gd held in the core, as many as Gd³⁺ has", "program": "Our DFT code, after the semilocal runs in VASP 6.6.1, with our own scripts for the search, the relaxations and the size correction", "known_error": "As it's run here, 20 levels of single donors were 0.15 eV from measured ones on average, or 50% of their mean depth, and mostly too deep. The tests of the method as it's run here weren't blind: the calculation, and our rules for which values count, were refined after results on those cases had been seen, though nothing was fitted to them. With an earlier build of VASP, no larger supercell and the atoms held, a blind test missed our pass mark on 17 donors, whose depths were 0.19 eV from measured ones on average (79% of the mean depth). Any level at which the 4f shell of Gd gains or loses an electron is missing, and so is any charge that needs one."}, "values": {"host_band_gap_eV": 3.2, "stable_charges": [1, 0], "transition_levels": [{"charges": "+1/0", "rests_on": "a hydrogen-like model with r²SCAN's band mass", "above_valence_band_eV": 3.18, "below_conduction_band_eV": 0.02, "kind": "shallow donor"}]}}}, "agreement": "The functionals r²SCAN, HSE06 and DD-RSH-CAM agree that this defect can turn positive (a donor level), and that it is stable at a charge of +1 and 0. A level counts here however deep it is, and needn't dope the crystal. The one level that can be compared is (+1/0): r²SCAN, HSE06 and DD-RSH-CAM make it shallow by the same hydrogen-like model, and differ by under 1% of the gap. These results aren't independent: the hybrids start from r²SCAN's structures and spins, or from each other's, and try no other charge, and r²SCAN takes HSE06's band edges.", "formation_energy_from_the_elements_in_mid_gap": {"about": "The guest comes from its element at 0 K, and any atom that it replaces returns to its own, so no compound limits their chemical potentials. The Fermi level is in the middle of HSE06's gap, and each method has its own lowest charge there. The elements have r²SCAN's structures and magnetic orders in each method, but for weak moments and moves worth under 0.05 eV, and any change that r²SCAN found in a larger supercell is added in each. Unless it's noted otherwise, the r²SCAN and rev-vdW-DF2 values are VASP's, shifted by our DFT code's difference from it on single points in r²SCAN. The HSE06 value comes from the same code and supercells as its levels, with no dispersion forces. The rev-vdW-DF2 value comes from single points in VASP on r²SCAN's structures and spins, at each charge within 0.5 eV of the lowest in r²SCAN. HSE06's and rev-vdW-DF2's formation energies haven't been checked against measurements. The 4f electrons of Gd are held in the core, in the metal too, which may move all these values alike by some tenths of an eV.", "r²SCAN": {"program": "VASP, shifted towards our DFT code", "charge": 1, "energy_eV": -1.97}, "HSE06": {"program": "our DFT code", "charge": 1, "energy_eV": -1.8, "by_charge_with_fermi_level_at_valence_band_top_eV": {"+1": -3.05}}, "rev-vdW-DF2": {"program": "VASP, shifted towards our DFT code", "charge": 1, "energy_eV": -1.54}, "agreement": {"on_the_sign": "they agree", "spread_eV": 0.43, "spread_as_percent_of_the_mean_size": 24}}, "explaining_quantities": {"about": "These are for the first supercell, and the charges that came out stable, except those whose energy is only an estimate. Each functional relaxes from the last one's structure, and stops once it's predicted to gain under 8 meV more (16 in r²SCAN, after its first step), so distances may be a few hundredths of an Å off its own minimum, or still the last one's. One k-point can split bonds that should be equal, by as much as 6% for a soft centre in a narrow gap, and so a splitting of that size doesn't show a real distortion. A guest's move off its site may be false too. Orbitals are Kohn–Sham ones at the supercell's one k-point, which misses the band edges, and count from that functional's own valence-band top with no correction for the cell's charge, so they aren't transition levels. The nearest atoms needn't all be bonded.", "host_band_edges_on_r²SCAN's_structure_with_the_mean_potentials_aligned": {"r²SCAN": {"valence_band_top_eV": 0.0, "conduction_band_bottom_eV": 1.95}, "HSE06": {"valence_band_top_eV": -0.34, "conduction_band_bottom_eV": 2.16}}, "host_static_permittivity_in_r²SCAN_principal_values": [9.2, 9.2, 9.2], "r²SCAN": {"moments_and_shares": "within VASP's atomic spheres", "nearest_atoms_of_the_replaced_atom_Å": {"Se": [2.47, 2.47, 2.47, 2.47]}, "by_charge": {"+1": {"no_atom_moved_in_this_functional": true, "nearest_atoms_Å": {"Se": [2.72, 2.72, 2.72, 2.74]}, "guest_off_its_site_Å": 0.05, "largest_move_of_a_host_atom_Å": 0.27, "the_cell's_moment_μB": 0, "highest_filled_orbital": {"eV": -0.21, "percent_on_the_guest": 1}, "lowest_empty_orbital": {"eV": 2.77, "percent_on_the_guest": 3}}}}, "HSE06": {"moments_and_shares": "Hirshfeld's and Voronoi's, in our DFT code", "nearest_atoms_of_the_replaced_atom_Å": {"Se": [2.47, 2.47, 2.47, 2.47]}, "by_charge": {"+1": {"no_atom_moved_in_this_functional": true, "nearest_atoms_Å": {"Se": [2.72, 2.72, 2.72, 2.74]}, "guest_off_its_site_Å": 0.05, "largest_move_of_a_host_atom_Å": 0.27, "the_cell's_moment_μB": 0, "highest_filled_orbital": {"eV": -0.23, "percent_on_the_guest": 1}, "lowest_empty_orbital": {"eV": 3.34, "percent_on_the_guest": 2}}}}, "DD-RSH-CAM": {"moments_and_shares": "Hirshfeld's and Voronoi's, in our DFT code", "nearest_atoms_of_the_replaced_atom_Å": {"Se": [2.47, 2.47, 2.47, 2.47]}, "by_charge": {"+1": {"nearest_atoms_Å": {"Se": [2.71, 2.72, 2.72, 2.72]}, "guest_off_its_site_Å": 0.04, "largest_move_of_a_host_atom_Å": 0.26, "the_cell's_moment_μB": 0, "highest_filled_orbital": {"eV": -0.24, "percent_on_the_guest": 1}, "lowest_empty_orbital": {"eV": 4.02, "percent_on_the_guest": 3}}}}}, "structure": {"host": {"relaxed_in": "r²SCAN", "relaxed_by": "our DFT code", "cell": {"a": 11.404}, "sites": [["Mg", "4a", 0, 0, 0], ["Zn", "4b", 0.5, 0.5, 0.5], ["Zn", "24g", 0.0001, 0.25, 0.25], ["Se", "16e", 0.128, 0.128, 0.128], ["Se", "16e", 0.6251, 0.6251, 0.6251]], "starting_structure": "an ordered model of a disordered alloy, made by putting other elements into a structure from the Materials Project or the Crystallography Open Database and relaxing it with the learned potential PET-OMat"}, "defect_in_r²SCAN": {"supercell_vectors_Å": [[0.0, 11.404, 0.0], [-11.404, 0.0, 0.0], [0.0, 0.0, 11.404]], "the_16_nearest_atoms_from_the_guest_by_charge_Å": {"+1": [["Se", 1.55, 1.54, 1.62], ["Se", -1.62, 1.55, -1.55], ["Se", 1.55, -1.62, -1.55], ["Se", -1.58, -1.58, 1.58], ["Zn", -0.01, 2.89, -2.89], ["Zn", 2.89, 2.89, 0.01], ["Zn", 2.89, -0.01, -2.89], ["Zn", -0.07, 2.89, 2.96], ["Zn", -0.06, -2.96, -2.89], ["Zn", -2.96, -0.07, -2.89], ["Zn", 2.89, -2.96, 0.06], ["Zn", -2.96, 2.89, 0.06], ["Zn", 2.89, -0.07, 2.96], ["Zn", -2.95, -0.01, 2.94], ["Zn", 0.0, -2.95, 2.95], ["Zn", -2.94, -2.95, 0.01]]}}}, "notes": {"on all the methods": ["Charges from +1 to −1 were calculated, in a supercell of 64 atoms whose images lie 11.4 Å apart. There, at one mean-value k-point, away from Γ, VASP relaxed 27 defect structures with PBEsol, and then, with r²SCAN, the best at each charge that the defect held. A relaxation stops, often at its first step in the second functional, once it is predicted to gain under 4 meV more in the first or 8 meV in the second (16 after its first step), and that gain is counted. One that runs out of steps may have up to 50 meV left. The size correction (after Kumagai and Oba) uses a static permittivity of 9.2. Of the structures in PBEsol, 4 began from random distortions on the reported site, at a charge of +1. Where PBEsol left other forms near the best there, the lowest few were relaxed in r²SCAN too. Last, two in PBEsol began from the best structure of a nearby charge. That stage found no clearly lower state that is counted. Each of two sites of Zn had its own search through the charges. The numbers here are for the site Zn1, on which the defect costs least in r²SCAN, to within 0.05 eV, at a charge of +1.", "The 4f electrons of Gd are held in the core, so any band edge, level or trapping that they would bring is left out. At a charge of −1 the extra electrons spread widely from each of the search's usual starting structures that settled in PBEsol, whose conduction band lies too low. So three distorted starting structures were relaxed again at a k-point where that band lies 0.82 eV higher. The lowest structure that kept those electrons localised was relaxed in r²SCAN at the usual k-point, and kept them there too.", "The levels on the other site are only for information, and are from r²SCAN's energies in the first supercell, counted from HSE06's valence-band top. On Zn2 it costs 0.08 eV more in mid-gap, and has (+1/0) shallow, about 0.023 eV from the conduction-band bottom by a hydrogen-like model.", "Only the nearest neighbours are listed, so longer bonds may be left out.", "An element's sites are numbered in the order in which the structure lists them.", "Every value leaves out spin–orbit coupling, which in r²SCAN narrows the host's gap by 0.12 eV (6%).", "The host was relaxed with its symmetry kept. On a coarser k-mesh that both codes took, VASP's gap with the supercell's PAW files differs from our DFT code's in HSE06 by −0.019 eV (−0.7%), and in DD-RSH-CAM by −0.023 eV (−0.7%).", "DD-RSH-CAM's share of exact exchange comes from the electronic permittivity in r²SCAN, and wasn't made self-consistent. Fitted to the screening in the random-phase approximation on r²SCAN's bands, its inverse range is 1.22 Å⁻¹.", "The search can still miss a lower structure. In 91 settled defects of a random sample, twelve further random starting structures at each charge that they held lowered the least energy at some Fermi level by over 0.1 eV in 11, in r²SCAN's first supercell. The median of those falls was 0.4 eV (17% of the gap), and the largest 1.9 eV. Counting unstable charges too, 27 of 424 states fell by over 0.1 eV. This record's values include no such further random structures.", "To scale any error here, 0.1 eV is 4% of this crystal's gap in HSE06. The tests and other runs of ours that the methods' notes cite mostly used earlier builds of the programs."], "on r²SCAN": ["Aligned by the mean electrostatic potential, HSE06's valence-band top lies 0.34 eV below r²SCAN's, and its conduction-band bottom 0.20 eV above r²SCAN's, whose gap is 1.95 eV with the supercell's settings. Unless it is said below, a deep level stays put while those edges move, so its depth changes by that edge's shift.", "With r²SCAN, VASP also relaxed the states that are stable or nearly so in a larger supercell, of 128 atoms whose images lie 16.1 Å apart, and corrected them likewise. That changed their energies by 0.00 eV at +1. The results include those changes, while the structures are the first cell's. Any other charge takes the change of the nearest one that was repeated. Counting from the valence-band top, the first cell alone gave (+1/0) shallow, about 0.023 eV from the conduction-band bottom by a hydrogen-like model.", "The level (+1/0) is shallow: no deeper state of its electron was found by a search that began in PBEsol, and a hydrogen-like model with a calculated band mass of 0.14 free-electron masses binds it by roughly 0.023 eV. No negative state was found to be stable in the gap (though the crossing (+1/−1) lies only 0.31 eV inside the conduction band).", "At a charge of +1, it has 4 Se at 2.73 Å, where Zn had 4 Se at 2.47 Å.", "At a charge of −1 it or the atoms near it can rearrange, but the best such structure that was found misses being stable by 0.63 eV where it comes nearest: it has 4 Se at 2.74 to 2.85 Å and 2 Zn at 2.99 to 3.18 Å, where Zn had 4 Se at 2.47 Å, and one Zn atom has moved 1.2 Å towards the defect's site.", "HSE06 often makes so wide a gap too narrow, by a few tenths of an eV or, in the widest, by over 2 eV, so levels may lie further from one edge or both than is given, and one just inside the true gap may be missed. The edges' error also passes into the formation energies of charged states, and of those with a shallow or localised carrier.", "The formation energies count from the elements at 0 K, and not from a real growth, since a compound that limits that is held out so that predictions can be checked on it. So they don't tell how readily the defect forms, and may be below zero."], "on HSE06": ["Our DFT code then relaxed the perfect cell and three of the defect's structures in HSE06, on the same lattice. The perfect cell's atoms hardly moved. The valence-band top and the gap of 2.50 eV are HSE06's by our DFT code for the crystal's own cell, whose atoms were relaxed likewise, but on a k-mesh and with its symmetry kept. That hardly changed the gap.", "At each structure's end our DFT code searched for a lower electronic state, with the net spin free. The atoms were held in that search, so it can miss a state that is lower only once they have moved. For the states that count it found none more than 0.03 eV lower.", "With r²SCAN, VASP also relaxed the states that are stable or nearly so in a larger supercell, of 128 atoms whose images lie 16.1 Å apart, and corrected them likewise. That changed their energies by 0.00 eV at +1. HSE06 wasn't run in that cell, and its energies at those charges are given the same changes. Any other charge takes the change of the nearest one that was repeated.", "As the Fermi level rises through the gap, the defect's charge goes from +1 to 0. (+1/0) is shallow: no deeper state of its electron was found, and a hydrogen-like model with a calculated band mass of 0.14 free-electron masses binds it by roughly 0.023 eV. No negative state was found to be stable in the gap (though the crossing (+1/−1) lies only 0.42 eV inside the conduction band).", "Counting from the valence-band top, the study from r²SCAN's energies, in the same gap, has (+1/0) shallow, about 0.023 eV from the conduction-band bottom by a hydrogen-like model.", "At a charge of +1, it has 4 Se at 2.73 Å, where Zn had 4 Se at 2.47 Å.", "In HSE06 some of the charge is in a band at a charge of 0, so that state is left out.", "The defect's own relaxation in HSE06 gained 0.00 eV at +1 and 0.02 eV at −1.", "These further numbers aren't settled. A state at a charge of 0 isn't counted, since some of the charge is in a band. If it is counted, then by HSE06's own states, at +1, 0 and −1, (+1/0) lies 0.62 eV inside the conduction band. The energy of so spread an electron depends on the cell. At its one k-point, the perfect crystal's lowest empty level lies 0.86 eV above the conduction-band bottom, and the electron gains up to 0.09 eV by exchange with itself.", "A shallow level's depth isn't the hybrid's own, since the model takes the mass and permittivity that the study in r²SCAN used. HSE06 often makes so wide a gap too narrow, by a few tenths of an eV or, in the widest, by over 2 eV, so levels may lie further from one edge or both than is given, and one just inside the true gap may be missed."], "on DD-RSH-CAM": ["Our DFT code then relaxed the perfect cell and three of the defect's structures in DD-RSH-CAM, on the same lattice. The perfect cell's atoms moved by up to 0.01 Å, which gained 0.02 eV, and the defect's structures were given the same moves beforehand. The valence-band top and the gap of 3.20 eV are DD-RSH-CAM's by our DFT code for the crystal's own cell, whose atoms were relaxed likewise, but on a k-mesh and with its symmetry kept. That hardly changed the gap. DD-RSH-CAM's share of exact exchange falls from 100% at short range to 16% at long range, which is the inverse of the crystal's electronic permittivity, and is half way between at 0.4 Å.", "At each structure's end our DFT code searched for a lower electronic state, with the net spin free. The atoms were held in that search, so it can miss a state that is lower only once they have moved. For the states that count it found none more than 0.03 eV lower.", "With r²SCAN, VASP also relaxed the states that are stable or nearly so in a larger supercell, of 128 atoms whose images lie 16.1 Å apart, and corrected them likewise. That changed their energies by 0.00 eV at +1. DD-RSH-CAM wasn't run in that cell, and its energies at those charges are given the same changes. Any other charge takes the change of the nearest one that was repeated.", "As the Fermi level rises through the gap, the defect's charge goes from +1 to 0. (+1/0) is shallow: no deeper state of its electron was found, and a hydrogen-like model with a calculated band mass of 0.14 free-electron masses binds it by roughly 0.023 eV. No negative state was found to be stable in the gap (though the crossing (+1/−1) lies only 0.16 eV inside the conduction band).", "Counting from the valence-band top, the study from r²SCAN's energies, in HSE06's gap of 2.5 eV, has (+1/0) shallow, about 0.023 eV from the conduction-band bottom by a hydrogen-like model.", "At a charge of +1, it has 4 Se at 2.72 Å, where Zn had 4 Se at 2.47 Å.", "At a charge of −1 it can rearrange, but the best such structure that was found misses being stable by 0.34 eV where it comes nearest: it has 4 Se at 2.72 to 2.86 Å and 2 Zn at 3.03 to 3.18 Å, where Zn had 4 Se at 2.47 Å, and one Zn atom has moved 1.1 Å towards the defect's site.", "In DD-RSH-CAM some of the charge is in a band at a charge of 0, so that state is left out.", "The defect's own relaxation in DD-RSH-CAM gained 0.00 eV at +1 and 0.06 eV at −1.", "These further numbers aren't settled. A state at a charge of 0 isn't counted, since some of the charge is in a band. If it is counted, then by DD-RSH-CAM's own states, at +1, 0 and −1, (+1/0) lies 0.42 eV inside the conduction band. The energy of so spread an electron depends on the cell. At its one k-point, the perfect crystal's lowest empty level lies 0.85 eV above the conduction-band bottom, and the electron gains up to 0.26 eV by exchange with itself.", "A shallow level's depth isn't the hybrid's own, since the model takes the mass and permittivity that the study in r²SCAN used."]}, "run_times": ["HSE06 single point, with a search for lower states, in our DFT code (64 atoms): 631 s on 8 vCPUs (Intel Xeon).", "HSE06 relaxation, with a search for lower states, in our DFT code, 4 runs (64 atoms): 457 to 951 s each on 8 vCPUs (AMD EPYC, Intel Xeon).", "HSE06 band edges of the host in our DFT code, 2 runs (16 atoms): 43 to 107 s each on 16 vCPUs (AMD EPYC, Intel Xeon).", "HSE06 relaxation of the host's own cell in our DFT code (16 atoms): 105 s on 8 vCPUs (Intel Xeon).", "DD-RSH-CAM single point, with a search for lower states, in our DFT code (64 atoms): 526 s on 8 vCPUs (AMD EPYC).", "DD-RSH-CAM relaxation, with a search for lower states, in our DFT code, 4 runs (64 atoms): 620 to 4,792 s each on 8 vCPUs (Intel Xeon).", "DD-RSH-CAM band edges of the host in our DFT code, 2 runs (16 atoms): 77 to 197 s each on 16 vCPUs (AMD EPYC, Intel Xeon).", "DD-RSH-CAM relaxation of the host's own cell in our DFT code (16 atoms): 224 s on 8 vCPUs (Intel Xeon).", "HSE06 single point of a reference in our DFT code, 2 runs (2 atoms): 19 to 30 s each on 8 vCPUs (AMD EPYC).", "r²SCAN single point, with a search for lower states, in our DFT code, 2 runs (64 atoms): 62 to 223 s each on 8 vCPUs (AMD EPYC, Intel Xeon).", "r²SCAN single point of a reference in our DFT code, 2 runs (2 atoms): 4 to 8 s each on 8 vCPUs (AMD EPYC)."]}